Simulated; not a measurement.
{"formula": "CaAgP", "space_group": "P-62m", "property": "electric field gradients and quadrupole couplings", "method": {"name": "r²SCAN", "program": "dft", "known_error": "These runs use's own PAW data, which differ from the ground state's."}, "notes": ["The gradients are for atoms at rest. Vzz is the tensor's principal value of largest size. A coupling is the size of eQVzz/h, for the isotope's tabulated quadrupole moment Q (Stone, IAEA, INDC(NDS)-0833, 2021). A site's number counts its element's sites in the structure's order."], "caution": "Some of these results are doubtful; see the notes after them.", "structure": {"cell": {"a": 7.031, "c": 4.184}, "sites": [["Ca", "3f", 0.4119, 0, 0], ["Ag", "3g", 0.7482, 0, 0.5], ["P", "1a", 0, 0, 0], ["P", "2d", "1/3", "2/3", 0.5]], "relaxed_in": "r²SCAN", "starting_structure": "a measured one from the Crystallography Open Database"}, "values": {"sites": {"Ca": {"Vzz_1e21_V_per_m2": 0.98, "asymmetry": 0.33, "Vzz_axis": "at right angles to c (towards a neighbouring P)", "isotope": "43Ca", "quadrupole_coupling_size_MHz": 0.971, "highest_NQR_line_MHz": 0.206}, "Ag": {"Vzz_1e21_V_per_m2": 3.44, "asymmetry": 0.11}, "P1": {"Vzz_1e21_V_per_m2": 4.38, "asymmetry": 0.0}, "P2": {"Vzz_1e21_V_per_m2": -5.48, "asymmetry": 0.0}}}, "ground_state": {"method": "r²SCAN", "program": "dft", "energy_above_hull_meV_per_atom": 0, "magnetic_order": "none"}, "notes_on_the_results": {"notes": ["At Ag, P1 and P2, a coarser mesh of k-points may change the gradient by up to a quarter, or by 0.04 × 10²¹ V/m² where it is small.", "The remaining notes are on the crystal's structure and ground state.", "The ground state's bands, in r²SCAN, touch or overlap only slightly, and that functional can close a real gap."]}, "run_times": {"this_property": ["r²SCAN single point with electric field gradients (9 atoms, 2,880 k-points): 71 s on 4 vCPUs (Intel Xeon).", "r²SCAN single point with electric field gradients on a coarser k-mesh as a check (9 atoms, 1,215 k-points): 52 s on 4 vCPUs (Intel Xeon).", "Together these used 8.2 vCPU-minutes."]}}